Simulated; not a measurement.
{"material": "Hf0.5Zr0.5O2 with Al on 12.5% of the cation sites and compensating vacancies on 3.12% of the O sites, as a (111) film at 0% biaxial strain", "wanted": "its permittivity, stiffness and piezoelectric constants", "series": ["Hf0.5Zr0.5O2 with 2n Al on cation sites and n anion vacancies, in a cell of 32 formula units, as a (111) film at 0% strain: the number n changes", "Fluorite oxides with 4 Al on cation sites and 2 anion vacancies, in a cell of 32 formula units, as a (111) film at 0% strain: the host changes", "Hf0.5Zr0.5O2 with 4 X on cation sites and 2 anion vacancies, in a cell of 32 formula units, as a (111) film at 0% strain: the element X changes", "Hf0.5Zr0.5O2 with 4 Al on cation sites and 2 anion vacancies, in a cell of 32 formula units, as a (111) film: the strain changes"], "method": "Plane-wave PAW DFT in our DFT code, at 0 K, in a neutral periodic cell of 32 formula units, Hf14Zr14Al4O62, with a smooth cutoff centred at 570 eV (510 in HSE06). Structures were searched with the learned potential PET-MAD, and relaxed on the forces of r²SCAN+rVV10. The cations are in one fixed quasi-random arrangement. Vacancies and guest anions are on the lowest sites that a search of each stress-free phase found. The search for the tetragonal phase leans against forms in which Hf and Zr lose their eighth bond, so such a form can lie lower. The film is a bulk cell with no surfaces, whose plane is held at this strain from the same composition's stress-free polar phase (positive is tensile). It can stretch and shear out of that plane. The other phases are clamped to that plane, each in the lowest of the orientations that fit it best. One that wasn't found may last in an orientation that fits less well. Values in r²SCAN, PBEsol and LDA are each relaxed again in that functional, on its own lattice. Gaps are between the last filled and the first empty level on four k-points that include Γ, after a search for lower electronic states, and HSE06's are on the r²SCAN+rVV10 structures. Optical permittivities and Born charges are by perturbation theory, on k-points that our DFT code refines. The ions' harmonic response, the stiffness and the Berry phases are by finite differences on the k-point (¼, ¼, ¼).", "definitions": "Permittivities are relative and at fixed strain, stiffnesses are at fixed field, and piezoelectric constants are the proper ones. All are those of one domain, with no part from moving walls, hopping defects or a change of phase. Axes 1, 2 and 3 are x, y and z, which lie along or near each cell's a, b and c. In the polar phase a is the long axis, and c points along the polarisation as counted from the fluorite structure. The tetragonal phase has a cell like the fluorite's, and its fourfold axis is that of its largest shift, which is usually a. d33f is along the normal of the film, with the plane across it clamped. A mean is a third of the trace. Stiffnesses are the slopes of the stress in the strained state, and C13 is that of σ3. The effective polar frequency is that at which one vibration with all the Born charges' strength would give the ions' part of the permittivity. The shifts are means along axis 3, for a field or a strain along it, and linearity is tested only there. Coordinations are Hoppe's effective ones.", "known_errors": ["Mean errors of r²SCAN+rVV10 against measurements at room temperature, with marks that were set beforehand: monoclinic and polar fluorites' static permittivity, 17% on 4 values (mark 25%); bulk yttria-stabilised zirconia's static permittivity, 21% on 4 values (mark 20%) and 44% on 1 change with doping, which misses; doped tetragonal and cubic films' static permittivity, 41% on 6 values (mark 25%), which misses; yttria-stabilised zirconia's optical permittivity, 9% on 1 value (mark 10%).", "For HfO2 and its alloys alone, the sizes were off by these amounts: static permittivity −31 to +145% (8 values).", "For ZrO2 and its alloys alone, the sizes were off by these amounts: static permittivity −11 to +27% (6 values); optical permittivity +9% (1 value).", "Laboratories differ by up to about half on these permittivities. Stiffnesses, piezoelectric constants, strained films and uncompensated vacancies weren't checked against measurements.", "Against denser k-meshes, in one or two doped cells, the semilocal permittivities, stiffnesses and e33 moved by 0.2% at most, and the shears' e by under 2%, but the one k-point splits tetragonal HfO2's two equal principal values by up to 6%.", "In 16 polar cells VASP, along our DFT code's patterns of shifts, differed on average by 2.9% in the ions' part of ε33, 3.7% in e33 and 0.6% in C33.", "In 3 doped hafnias, the standard deviation between two or three quasi-random arrangements was 0 to 2% in the monoclinic phase's mean static permittivity, 1 to 5% in the polar one's, 18 to 39% in the tetragonal one's and 7 to 43% in e33.", "In 5 doped zirconias, the standard deviation between two or three quasi-random arrangements was 0 to 1% in the monoclinic phase's mean static permittivity, 1 to 10% in the polar one's, 2 to 7% in the tetragonal one's and 3 to 32% in e33."], "doubts": ["Some of these results are doubtful; see the notes after them."], "phases": {"polar orthorhombic (Pca2₁)": {"mean_static_permittivity": {"r²SCAN+rVV10": 32.4, "PBEsol": 30.8}, "static_permittivity_normal_to_the_film": {"r²SCAN+rVV10": 27.3, "PBEsol": 27.4}, "static_permittivity_11_22_33": {"r²SCAN+rVV10": [20.5, 27.4, 49.4], "PBEsol": [22.1, 29.2, 41.2]}, "mean_optical_permittivity": {"r²SCAN+rVV10": 4.68, "PBEsol": 5.09}, "e33_C_per_m2": {"r²SCAN+rVV10": -3.33, "PBEsol": -2.78}, "e31_C_per_m2": {"r²SCAN+rVV10": -1.11, "PBEsol": -1.0}, "e32_C_per_m2": {"r²SCAN+rVV10": -1.67, "PBEsol": -1.57}, "e15_C_per_m2": {"r²SCAN+rVV10": 0.0, "PBEsol": -0.19}, "e24_C_per_m2": {"r²SCAN+rVV10": 0.76, "PBEsol": 0.65}, "d33f_pm_per_V": {"r²SCAN+rVV10": -5.01, "PBEsol": -3.67}, "C11_C22_C33_GPa": {"r²SCAN+rVV10": [306, 376, 355], "PBEsol": [295, 354, 341]}, "C23_C13_C12_GPa": {"r²SCAN+rVV10": [121, 94, 124], "PBEsol": [115, 94, 118]}, "C44_C55_C66_GPa": {"r²SCAN+rVV10": [74, 36, 72], "PBEsol": [69, 27, 63]}, "gap_eV": {"r²SCAN+rVV10": 3.83, "PBEsol": 3.38, "HSE06": 4.94}, "lattice_constants_A": {"r²SCAN+rVV10": [5.227, 4.989, 5.038], "PBEsol": [5.216, 4.988, 5.031]}, "no_value": {"r²SCAN": "Its stress-free polar phase wasn't found, so the film has no plane.", "LDA": "Its stress-free polar phase wasn't found, so the film has no plane."}, "what_explains_them_in_r²SCAN+rVV10": {"volume_per_cation_site_A3": 32.84, "density_g_per_cm3": 7.704, "by_element": {"Al": {"coordination": 5.0, "bond_A": 1.891, "bader_charge_e": 2.59, "mean_born_charge_e": 3.32, "shift_against_O_pm_per_MV_per_cm": 10.03, "shift_against_O_pm_per_percent_of_strain": -20.62}, "Hf": {"coordination": 6.4, "bond_A": 2.114, "bader_charge_e": 2.72, "mean_born_charge_e": 5.15, "shift_against_O_pm_per_MV_per_cm": 10.46, "shift_against_O_pm_per_percent_of_strain": -19.42}, "Zr": {"coordination": 6.3, "bond_A": 2.129, "bader_charge_e": 2.68, "mean_born_charge_e": 5.24, "shift_against_O_pm_per_MV_per_cm": 9.33, "shift_against_O_pm_per_percent_of_strain": -17.43}, "O": {"coordination": 3.1, "bond_A": 2.086, "bader_charge_e": -1.39, "mean_born_charge_e": -2.56}}, "mean_stress_in_the_plane_GPa": -0.3, "anions'_mean_polar_shift_A": 0.193, "vacancies'_and_guest_anions'_sites": [{"what": "anion vacancy", "bonded_sites": ["Al", "Hf", "Zr", "Zr"], "nearest_dopant_A": 2.1, "nearest_vacancy_A": 7.5}, {"what": "anion vacancy", "bonded_sites": ["Al", "Al", "Zr", "Zr"], "nearest_dopant_A": 2.2, "nearest_vacancy_A": 7.5}], "effective_polar_frequency_per_cm": 245, "ions'_part_of_the_permittivity_33": {"linear": 44.6, "between fields of ±1 MV/cm": 202.3}, "with_the_ions_clamped": {"e33_C_per_m2": 0.49, "C33_GPa": 447}, "ions'_part_of_e33_C_per_m2": {"linear": -3.82, "between strains of ±0.5%": -33.34}}}, "tetragonal (P4₂/nmc)": {"orientation": "It has its fourfold axis at about 55° to the film's normal.", "mean_static_permittivity": {"r²SCAN+rVV10": 25.3, "PBEsol": 27.0}, "static_permittivity_normal_to_the_film": {"r²SCAN+rVV10": 22.4, "PBEsol": 24.0}, "static_permittivity's_principal_values": {"r²SCAN+rVV10": [20.5, 26.0, 29.4], "PBEsol": [21.8, 27.6, 31.5]}, "mean_optical_permittivity": {"r²SCAN+rVV10": 4.68, "PBEsol": 5.09}, "gap_eV": {"r²SCAN+rVV10": 4.32, "PBEsol": 3.83, "HSE06": 5.46}, "lattice_constants_A": {"r²SCAN+rVV10": [5.167, 5.024, 5.061], "PBEsol": [5.157, 5.02, 5.056]}, "share_of_Hf_and_Zr_with_eight_bonds_of_those_that_vacancies_allow": {"r²SCAN+rVV10": 0.38, "PBEsol": 0.38}, "no_value": {"r²SCAN": "Its stress-free polar phase wasn't found, so the film has no plane.", "LDA": "Its stress-free polar phase wasn't found, so the film has no plane."}, "what_explains_them_in_r²SCAN+rVV10": {"angles_deg": [89.4, 90.4, 90.4], "volume_per_cation_site_A3": 32.84, "density_g_per_cm3": 7.705, "by_element": {"Al": {"coordination": 4.3, "bond_A": 1.828, "bader_charge_e": 2.58, "mean_born_charge_e": 3.17, "shift_against_O_pm_per_MV_per_cm": 0.56}, "Hf": {"coordination": 6.4, "bond_A": 2.124, "bader_charge_e": 2.73, "mean_born_charge_e": 5.15, "shift_against_O_pm_per_MV_per_cm": 0.96}, "Zr": {"coordination": 6.7, "bond_A": 2.151, "bader_charge_e": 2.69, "mean_born_charge_e": 5.25, "shift_against_O_pm_per_MV_per_cm": 0.99}, "O": {"coordination": 3.1, "bond_A": 2.084, "bader_charge_e": -1.39, "mean_born_charge_e": -2.55}}, "mean_stress_in_the_plane_GPa": 1.1, "anions'_mean_tetragonal_shift_along_a_b_c_A": [0.29, 0.05, 0.04], "vacancies'_and_guest_anions'_sites": [{"what": "anion vacancy", "bonded_sites": ["Al", "Al", "Hf", "Zr"], "nearest_dopant_A": 2.1, "nearest_vacancy_A": 3.3}, {"what": "anion vacancy", "bonded_sites": ["Al", "Hf", "Hf", "Zr"], "nearest_dopant_A": 2.0, "nearest_vacancy_A": 3.3}], "effective_polar_frequency_per_cm": 282, "ions'_part_of_the_permittivity_33": {"linear": 23.4, "between fields of ±1 MV/cm": 23.4}}}, "monoclinic (P2₁/c)": {"orientation": "It has its long axis (when stress-free) at about 55° to the film's normal, its twofold axis at about 55° to the film's normal and the normal within its acute angle.", "mean_static_permittivity": {"r²SCAN+rVV10": 22.1, "PBEsol": 22.6}, "static_permittivity_normal_to_the_film": {"r²SCAN+rVV10": 20.7, "PBEsol": 21.0}, "static_permittivity's_principal_values": {"r²SCAN+rVV10": [16.6, 22.1, 27.5], "PBEsol": [17.4, 22.6, 27.8]}, "mean_optical_permittivity": {"r²SCAN+rVV10": 4.5, "PBEsol": 4.88}, "gap_eV": {"r²SCAN+rVV10": 4.08, "PBEsol": 3.63, "HSE06": 5.2}, "lattice_constants_A": {"r²SCAN+rVV10": [5.05, 5.36, 5.106], "PBEsol": [5.045, 5.362, 5.103]}, "no_value": {"r²SCAN": "Its stress-free polar phase wasn't found, so the film has no plane.", "LDA": "Its stress-free polar phase wasn't found, so the film has no plane."}, "what_explains_them_in_r²SCAN+rVV10": {"angles_deg": [85.3, 91.2, 88.0], "volume_per_cation_site_A3": 34.4, "density_g_per_cm3": 7.355, "by_element": {"Al": {"coordination": 5.1, "bond_A": 1.885, "bader_charge_e": 2.59, "mean_born_charge_e": 3.35, "shift_against_O_pm_per_MV_per_cm": 0.77}, "Hf": {"coordination": 6.2, "bond_A": 2.109, "bader_charge_e": 2.72, "mean_born_charge_e": 5.11, "shift_against_O_pm_per_MV_per_cm": 1.02}, "Zr": {"coordination": 6.0, "bond_A": 2.115, "bader_charge_e": 2.68, "mean_born_charge_e": 5.15, "shift_against_O_pm_per_MV_per_cm": 0.97}, "O": {"coordination": 3.0, "bond_A": 2.076, "bader_charge_e": -1.39, "mean_born_charge_e": -2.53}}, "mean_stress_in_the_plane_GPa": 2.5, "vacancies'_and_guest_anions'_sites": [{"what": "anion vacancy", "bonded_sites": ["Al", "Hf", "Hf", "Zr"], "nearest_dopant_A": 2.3, "nearest_vacancy_A": 5.2}, {"what": "anion vacancy", "bonded_sites": ["Al", "Hf", "Zr"], "nearest_dopant_A": 2.2, "nearest_vacancy_A": 5.2}], "effective_polar_frequency_per_cm": 301, "ions'_part_of_the_permittivity_33": {"linear": 22.2, "between fields of ±1 MV/cm": 22.3}}}}, "r²SCAN+rVV10_structure_of_the_polar_phase": {"cell_A": [[10.454, -0.015, 0.01], [-0.002, 9.978, 0.01], [-0.002, -0.015, 10.075]], "fractional_positions": {"Al": "0.9758 0.0205 0.9691; 0.7841 0.4958 0.7348; 0.4932 0.4990 0.4895; 0.5374 0.2467 0.2543", "Hf": "0.9785 0.9960 0.5023; 0.0282 0.7576 0.2672; 0.9937 0.4962 0.5028; 0.0124 0.2641 0.7500; 0.7379 0.7497 0.4946; 0.7328 0.2685 0.5153; 0.5038 0.7277 0.7286; 0.5177 0.7474 0.2497; 0.4772 0.4726 0.0179; 0.5100 0.2687 0.7483; 0.2763 0.9978 0.2512; 0.2305 0.7700 0.0102; 0.2386 0.7712 0.5156; 0.2274 0.2473 0.0017", "Zr": "0.0117 0.7672 0.7648; 0.9779 0.4933 0.0014; 0.0139 0.2516 0.2491; 0.7553 0.9867 0.7494; 0.7488 0.0053 0.2438; 0.7256 0.7254 0.9703; 0.7631 0.4840 0.2583; 0.7354 0.2515 0.0021; 0.4989 0.9878 0.9926; 0.4923 0.0006 0.4996; 0.2675 0.9954 0.7628; 0.2606 0.5036 0.7567; 0.2566 0.5007 0.2438; 0.2371 0.2500 0.5013", "O": "0.8615 0.8656 0.8943; 0.8856 0.8538 0.6232; 0.8634 0.8524 0.3534; 0.9134 0.6034 0.8330; 0.8234 0.5902 0.5756; 0.9355 0.5895 0.3303; 0.8176 0.5942 0.0880; 0.8487 0.3658 0.8710; 0.8947 0.3665 0.6266; 0.8674 0.3528 0.3799; 0.8839 0.3512 0.1242; 0.9250 0.0982 0.8181; 0.8187 0.0962 0.5793; 0.9261 0.0905 0.3259; 0.8343 0.0697 0.0709; 0.6028 0.8655 0.8605; 0.6384 0.8818 0.6145; 0.6096 0.8930 0.3646; 0.6555 0.8654 0.1162; 0.6738 0.6259 0.8046; 0.5716 0.6425 0.5572; 0.6792 0.6511 0.3241; 0.5662 0.6363 0.0803; 0.5922 0.3605 0.9061; 0.6575 0.3860 0.6633; 0.5985 0.3874 0.3971; 0.6345 0.3718 0.1461; 0.6669 0.1315 0.8498; 0.5785 0.1527 0.5955; 0.6756 0.1602 0.3427; 0.5859 0.1270 0.1149; 0.3564 0.8544 0.8791; 0.3904 0.8709 0.6275; 0.3668 0.8614 0.3764; 0.3970 0.8581 0.1272; 0.4289 0.5837 0.8434; 0.3349 0.6248 0.6113; 0.4215 0.5747 0.3411; 0.3130 0.5955 0.0800; 0.3510 0.3547 0.8764; 0.3999 0.3739 0.5898; 0.3887 0.3502 0.1652; 0.4297 0.0989 0.8337; 0.3249 0.1007 0.5885; 0.4254 0.1309 0.3440; 0.3242 0.0895 0.0736; 0.1028 0.9069 0.8989; 0.1346 0.8977 0.6412; 0.1170 0.8991 0.3929; 0.1421 0.8872 0.1496; 0.1702 0.6618 0.8432; 0.0777 0.6558 0.5905; 0.1812 0.6609 0.3447; 0.0632 0.6600 0.0896; 0.1036 0.3977 0.8738; 0.1455 0.3910 0.6251; 0.1276 0.3944 0.3746; 0.1331 0.3879 0.1213; 0.1763 0.1627 0.8230; 0.0709 0.1598 0.5708; 0.1799 0.1582 0.3215; 0.0647 0.1471 0.0642"}}, "notes_on_the_results": {"doubts": ["In r²SCAN+rVV10 the polar cell lies 25% of the way from the pure phase to the tetragonal phase, so its piezoelectric constants can be far from an undistorted one's.", "Of two searches for the stress-free polar phase, before any neutral vacancy was added, the less distorted cell was kept, which lay 25% of the way to another phase or variant. The other, at 27%, was 28 meV per formula unit lower in r²SCAN+rVV10.", "The polar phase's ions don't respond linearly to fields of ±1 MV/cm in r²SCAN+rVV10, so its linear values may hold only for much smaller ones.", "The polar phase's ions don't respond linearly to strains of ±0.5% in r²SCAN+rVV10, so its linear values may hold only for much smaller ones.", "In every method the tetragonal cell has distorted with the cell's own period, and only 38% of the Hf and Zr that could have eight bonds keep them. That can halve its permittivity.", "In r²SCAN+rVV10 the monoclinic cell lies 30% of the way from the pure phase to the tetragonal phase, so its permittivity can be far from an undistorted one's."]}, "run_times": ["one phase's search with PET-MAD, and its r²SCAN+rVV10 relaxations in our DFT code, 3 runs (94 atoms): 1,389 to 1,976 s each on 4 vCPUs (AMD EPYC).", "one phase's search with PET-MAD, and its r²SCAN+rVV10 relaxations in our DFT code, 3 runs (94 atoms): 2,307 to 4,820 s each on 8 vCPUs (AMD EPYC).", "one phase's r²SCAN+rVV10 relaxations in our DFT code as a clamped film, with starts and steps from PET-MAD, 3 runs (94 atoms): 294 to 712 s each on 8 vCPUs (AMD EPYC, Intel Xeon).", "r²SCAN+rVV10 relaxations and responses to fields and strains, for 3 phases, in our DFT code (94 atoms): 4,506 s on 16 vCPUs (AMD EPYC).", "the phases relaxed again in r²SCAN, in our DFT code, with steps from PET-MAD (94 atoms): 232 s on 8 vCPUs (Intel Xeon).", "the phases relaxed again in PBEsol, in our DFT code, with steps from PET-MAD (94 atoms): 203 s on 8 vCPUs (Intel Xeon).", "PBEsol relaxations and responses to fields and strains, for 3 phases, in our DFT code (94 atoms): 736 s on 16 vCPUs (AMD EPYC).", "the phases relaxed again in LDA, in our DFT code, with steps from PET-MAD (94 atoms): 270 s on 8 vCPUs (Intel Xeon).", "HSE06 single points in our DFT code, with a search for lower electronic states (94 atoms): 27 s on one H100."]}